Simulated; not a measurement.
{"formula": "Sc3Pd2", "space_group": "P4/mbm", "property": "Bader charges", "method": {"name": "r²SCAN, with Bader's analysis of the density", "program": "our DFT code", "known_error": "In our tests on over 100 crystals, our DFT code's and VASP's mean charges of an element differed by 0.01 e in the median, and by about 0.3 e at most, in perchlorates, where our DFT code's match a calculation with all the electrons."}, "notes": ["Sites are numbered by element in the order of the structure's list, and are given only where an element's atoms differ by 0.05 e or more.", "A Bader charge is not an oxidation state: in a salt it's usually smaller, and in an alloy it also counts how the atoms share the space.", "Our own script averages the atoms' charges, and gives any maximum of the density on a bond between two like atoms of a non-metal or metalloid to those atoms.", "Electrons between the atoms, as in an electride, count as an atom's unless the density has a maximum there."], "values": {"mean_charges_e": {"Sc": 1.37, "Pd": -2.06}, "charges_of_unlike_sites_e": {"Sc1": 1.07, "Sc2": 1.52}, "mean_basin_volumes_Å3": {"Sc": 13.5, "Pd": 29.2}}, "structure": {"cell": {"a": 7.279, "c": 3.737}, "sites": [["Sc", "2a", 0, 0, 0], ["Sc", "4h", 0.1626, 0.6626, 0.5], ["Pd", "4g", 0.363, 0.863, 0]], "relaxed_in": "r²SCAN", "starting_structure": "a calculated one from the Alexandria database"}, "ground_state": {"method": "r²SCAN", "program": "our DFT code", "energy_above_hull_meV_per_atom": 56, "magnetic_order": "none"}, "run_times": {"this_property": ["Our DFT code, r²SCAN single point with Bader charges (10 atoms, 448 k-points): 30 s on 4 vCPUs (Intel Xeon)."]}}